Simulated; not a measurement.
{"formula": "Ba2GdNpO6", "space_group": "Fm-3m", "property": "relaxed structure and formation energy", "method": {"name": "r²SCAN", "program": "dft", "known_error": "On compounds of Pa to Cm in our tests, with or without rVV10, it missed over 50 measured formation enthalpies by 0.07 to 0.08 eV per atom and 147 volumes by 2.2% on average."}, "notes": ["A learned potential took the relaxation's first steps, and DFT finished it. No distortion of lower symmetry was looked for, except any that an order of spins or orbitals brings, so the crystal may be unstable against one.", "The hull is built from a list of measured and predicted phases of these elements, in the same method. Most of those were relaxed by a learned potential and then loosely by DFT, which in a few left the potential's cell as it was.", "In our tests the cohesive energies of Th to Cm missed by up to 1 eV per atom.", "Our list of phases has no other structure of this formula, so none was compared.", "A partly filled 5f shell has several states in r²SCAN, and a calculation can end in one that is up to 0.1 eV per atom above the lowest, with another gap and another ranking of the magnetic orders.", "The moments on neptunium are the spins alone, without the orbital moment, which opposes the spin and is usually as large or larger. The real moments on neptunium, and their order, may be quite different, or they may vanish.", "Neptunium has no stable isotope, so this crystal is radioactive.", "Its gap is called direct or indirect in the zone of the magnetic cell, which is twice as large as the crystal's primitive cell and folds its bands. r²SCAN puts the filled 5f levels of neptunium too high and the empty ones too low, so the real gap may be much wider than r²SCAN's, as it was by 1.5 to 2 eV in our tests of three dioxides.", "r²SCAN can choose the wrong magnetic order, or give one to a crystal that really has none."], "caution": "Some of these results are doubtful; see the notes after them.", "values": {"formation_energy_eV_per_atom": -3.388, "energy_above_hull_meV_per_atom": 0, "cohesive_energy_eV_per_atom": 6.34, "band_gap_eV": 1.06, "gap_is_direct": true, "least_direct_gap_eV": 1.06, "density_g_per_cm3": 7.51, "volume_Å3_per_atom": 16.92, "magnetic_order": "antiferromagnetic", "kind_of_order_is_decided_in_this_method": true, "net_moment_μB_per_formula_unit": 0.0, "dimensions_of_bonding": 3, "is_polar": false, "nearest_neighbours_Å": {"Np–O": 2.13, "Gd–O": 2.26, "Ba–O": 3.1}, "neighbours": {"Ba": "12 O at 3.10 Å [BaO₁₂ cuboctahedron]", "Gd": "6 O at 2.26 Å [GdO₆ octahedron]", "Np": "6 O at 2.13 Å [NpO₆ octahedron]", "O": "1 Np at 2.13 Å, 1 Gd at 2.26 Å and 4 Ba at 3.10 Å"}, "shortest_distances_of_other_pairs_Å": {"Ba–Gd": 3.8, "Ba–Np": 3.8}, "lowest_mixture_of_other_formulas": [{"formula": "Ba3NpO6", "space_group": "P2_1/c", "share_of_atoms": 0.5, "formation_energy_eV_per_atom": -3.199, "structure_is_from": "our own calculations"}, {"formula": "Gd2O3", "space_group": "Ia-3", "share_of_atoms": 0.25, "formation_energy_eV_per_atom": -3.722, "structure_is_from": "the Materials Project"}, {"formula": "BaNpO3", "space_group": "Pnma", "share_of_atoms": 0.25, "formation_energy_eV_per_atom": -3.433, "structure_is_by_analogy": true}], "energy_above_that_mixture_meV_per_atom": 0}, "structure": {"cell": {"a": 8.78}, "sites": [["Ba", "8c", 0.25, 0.25, 0.25], ["Gd", "4a", 0, 0, 0], ["Np", "4b", 0.5, 0.5, 0.5], ["O", "24e", 0.2573, 0, 0]], "relaxed_in": "r²SCAN", "before_relaxation": {"source": "a guess, made by putting other elements into another crystal's structure, and relaxing or resizing it with learned potentials", "space_group": "Fm-3m", "cell": {"a": 8.754}, "sites": [["Ba", "8c", 0.25, 0.25, 0.25], ["Gd", "4a", 0, 0, 0], ["Np", "4b", 0.5, 0.5, 0.5], ["O", "24e", 0.2578, 0, 0]]}}, "notes_on_the_results": {"notes": ["Through its 12 O, Ba shares faces with 6 Ba, 4 Gd and 4 Np, and corners with 12 Ba. Through its 6 O, Gd shares faces with 8 Ba, and corners with 6 Np. Through its 6 O, Np shares faces with 8 Ba, and corners with 6 Gd.", "The formation energy is relative to bcc Ba, ferromagnetic hcp Gd, α-Np and O₂ molecules.", "The relaxed crystal is itself among the listed phases, one built by analogy with a form of Ba₂GdUO₆.", "In its magnetic order, a distortion strains the crystal by up to 0.3% and shifts atoms by up to 0.04 Å, which is averaged out in the structure that is given.", "Its bands and formation energy have no values with spin–orbit coupling, since the further runs for that didn't find the crystal's gap again, even without the coupling. In r²SCAN their gaps are 0.90 eV with it and none without it, on their own k-mesh."]}, "run_times": {"relaxation_and_ground_state": ["The learned potential PET-OMat, first guess at the structure, which DFT may not use (10 atoms): 7 s on 4 vCPUs (Intel Xeon).", "r²SCAN single point, 16 runs (10 atoms, spin-polarised): from 10 s (5×5×5 k-mesh, light settings) to 35 s (6×6×6 k-mesh) on 4 vCPUs, summing to 6.2 min.", "r²SCAN single point, 18 runs (spin-polarised): from 7 s (10 atoms, 6×6×6 k-mesh, light settings) to 5.5 min (20 atoms, 108 k-points, light settings) on 16 vCPUs, summing to 18 min.", "r²SCAN relaxation, 8 runs (spin-polarised): from 21 s (10 atoms, 6×6×6 k-mesh, 4 steps) to 3.8 min (20 atoms, 256 k-points, 7 steps) on 16 vCPUs (AMD EPYC), summing to 15 min.", "r²SCAN single point with band energies, 4 runs (20 atoms, 32 k-points, spin-polarised): from 26 s (bands at 19 k-points) to 51 s (bands at 39 k-points) on 16 vCPUs (AMD EPYC), summing to 2.5 min.", "r²SCAN single point with band energies (20 atoms, 25 k-points, bands at 7 k-points, spin-polarised): 49 s on 4 vCPUs (AMD EPYC).", "r²SCAN+SOC single point with band energies, 2 runs (20 atoms, 25 k-points): 4.6 min (bands at 7 k-points) and 22 min (with a search for the band edges over many further k-points) on 16 vCPUs.", "Together these used 17 vCPU-hours."]}}